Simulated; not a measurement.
{"formula": "Er(SeO3)Cl", "space_group": "Pnma", "property": "band gap under pressure", "method": {"name": "r²SCAN, from cells of slightly less and more volume with the shape and atoms relaxed, at 0 K", "program": "our DFT code", "known_error": "In our tests of r²SCAN on nine mostly stiff crystals without moments, the gap's dE/d ln V was on average 1.0 eV from the measured one and its dE/dP 7 meV per GPa, though a soft crystal's error per GPa can be many times that; none of those tests used our PAW files with 4f in the core."}, "notes": ["With 4f held in the core, the band edges are those of the other electrons, and the real crystal may have a 4f level between them.", "The remaining notes are on the crystal's structure and ground state.", "Er is calculated as trivalent, with its 4f electrons held in the core, so their moment and levels are left out. Its PAW file is pslibrary's, regenerated with an added f projector that was set by agreement with VASP.", "The gap in r²SCAN is usually too narrow, but the 4f levels that are left out, above all Pr's and Tb's, can really lie inside a wide gap, and make the real one narrower still."], "caution": "Some of these results are doubtful; see the notes after them.", "structure": {"cell": {"a": 7.248, "b": 6.869, "c": 8.715}, "sites": [["Er", "4c", 0.1014, 0.25, 0.0386], ["Se", "4c", 0.2107, 0.25, 0.6331], ["Cl", "4c", 0.4332, 0.25, 0.1856], ["O", "4c", 0.2501, 0.25, 0.8222], ["O", "8d", 0.1397, 0.572, 0.0693]], "relaxed_in": "r²SCAN", "starting_structure": "a measured one from the Crystallography Open Database"}, "values": {"gap_slope_with_pressure_meV_per_GPa": -50.9, "gap_slope_with_log_volume_eV": 1.86, "least_direct_gap_slope_with_log_volume_eV": null, "hydrostatic_bulk_modulus_GPa": 36.5}, "ground_state": {"method": "r²SCAN", "program": "our DFT code", "energy_above_hull_meV_per_atom": 0, "band_gap_eV": 4.98, "magnetic_order_without_4f_moments": "none"}, "notes_on_the_results": {"notes": ["With 2% less and more volume (steps of 0.02 in ln V), and the shape and atoms relaxed, the pressure changes by +0.79 and −0.67 GPa, which is a bulk modulus of 36.5 GPa. Each 1% of volume changes a by 0.88%, b by 0.14% and c by −0.03%.", "The r²SCAN gap changes by −37 meV when squeezed and by +37 meV when stretched, so dE/d ln V is 1.86 eV and dE/dP is −50.9 meV per GPa.", "The least direct gap changes by −37 meV when squeezed and by +21 meV when stretched. Those make no single slope. The squeezed side alone gives a dE/d ln V of 1.84 eV and the stretched side 1.03, and neither counts as a result."]}, "run_times": {"this_property": ["Our DFT code, r²SCAN relaxation in a fixed cell, 8 runs (24 atoms, 96 k-points): from 12 s (1 step) to 36 s (6 steps) on 16 vCPUs (AMD EPYC), summing to 3.2 min.", "Our DFT code, r²SCAN single point with band energies, 3 runs (24 atoms, 24 k-points): from 11 s (bands at 32 k-points) to 13 s (bands at 31 k-points) on 16 vCPUs (AMD EPYC), summing to 37 s.", "Together these used 61 vCPU-minutes."]}}